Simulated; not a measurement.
{"formula": "La4Ag3Au", "space_group": "Pm", "property": "optical response and colour of a metal", "method": {"name": "r²SCAN", "program": "dft", "known_error": "In our tests on 21 metals, its reflectance near 633 nm missed the measured one by 4 percentage points in the median, but by 19 to 28 in copper, TiN and AuAl₂, and in an earlier test by 38 in VN."}, "notes": ["The spectrum is that of independent particles, without local fields or spin–orbit coupling. The free electrons' damping isn't calculated, but taken as 0.1 eV. The transitions between bands are smeared by 0.1 eV, and their lifetimes, which would smooth peaks and dips, are left out.", "A reflectance is a flat surface's at normal incidence, and the colour is that of its mirror reflection in daylight. They and ε are means over polarisations. The film is free-standing and has that mean ε, and the sunlight is AM1.5G. The sphere is far smaller than the wavelength, and a value for a range is a mean over photon energy.", "r²SCAN puts the filled d bands of Ag too high, so any transitions from them begin too low, in a true metal by some tenths of an eV. r²SCAN misplaces the f levels of La, so the transitions from or to them are unreliable.", "The lowest plasmon is taken as the first energy at which ε₁ rises through zero with an ε₂ under 2, or under 5 if that zero is sharp. The strongest peak of energy loss can lie far higher. Over 8 eV ε₁ often grazes zero, so the plasmon can be many eV wide, and another zero could have counted. Its energy hasn't been tested against measurement."], "values": {"unscreened_plasma_energy_of_free_electrons_eV": 2.43, "least_unscreened_plasma_energy_over_polarisations_eV": 2.24, "polarisation_of_plasmon_and_onset": "in the direction in which the crystal conducts best", "lowest_plasmon_eV": 10.88, "interband_onset_eV": null, "reflectance_percent": {"450 nm": 46, "550 nm": 55, "633 nm": 63, "650 nm": 63}, "permittivity_at_633_nm": {"ε1": -8.4, "ε2": 13}, "interband_ε2": {"0.5 eV": 76, "0.75 eV": 57, "1 eV": 42, "1.25 eV": 34, "1.5 eV": 23, "2 eV": 12, "3 eV": 7.1, "5 eV": 4.6}, "plasmonic_quality_−ε1/ε2_at_633_nm": 0.66, "colour_CIELAB": {"L*": 79, "a*": 3, "b*": 11, "C*": 11}, "sunlight_absorbed_by_an_opaque_piece_percent": 39, "daylight_through_a_10_nm_film_percent": 39, "width_of_hyperbolic_range_eV": 0.0, "absorption_of_a_small_sphere_in_water_um2_per_um3": {"400 to 700 nm": 27, "700 to 1350 nm": 5.2}, "mean_interband_ε2_from_800_to_2500_nm": 44}, "structure": {"cell": {"a": 5.964, "b": 4.941, "c": 7.703, "beta": 89.96}, "sites": [["La", "1a", 0, 0, 0], ["La", "1a", 0.2136, 0, 0.5105], ["La", "1b", 0.4825, 0.5, 0.136], ["La", "1b", 0.7199, 0.5, 0.6434], ["Ag", "1a", 0.5011, 0, 0.8601], ["Ag", "1a", 0.7164, 0, 0.3558], ["Ag", "1b", 0.98, 0.5, 0.2838], ["Au", "1b", 0.2181, 0.5, 0.7803]], "relaxed_in": "r²SCAN", "starting_structure": "a calculated one from the Open Quantum Materials Database"}, "ground_state": {"method": "r²SCAN", "program": "dft", "energy_above_hull_meV_per_atom": 0, "magnetic_order": "none"}, "notes_on_the_results": {"notes": ["The free electrons' plasma energy is 2.43 eV (2.6 at 4° from a, 2.5 nearly perpendicular to the ab plane and 2.2 along b). The plasmon is given for light polarised in the direction in which the crystal conducts best. That polarisation's ε₁ first rises through zero at 4.54 eV, but with an ε₂ of 3.7 that is too damped to count as a plasmon. With such a loss a zero counts only if its width is under a fifth of its energy, and this one's width is 2.97 eV. The lowest zero that is sharp, or has little loss, is the plasmon at 10.88 eV.", "Up to 8 eV, the mean ε₂ of the transitions between bands has a local peak of 5.7 at 5.8 eV. For light polarised in the direction in which the crystal conducts best, the ε₂ of the transitions between bands is already over 1 at 0.3 eV, the lowest energy that is looked at, so no onset is given. A clear window, in which it stays under 1 just above the plasmon, is looked for only where the plasmon lies under 5 eV.", "At 633 nm, by axis, ε is −10 + 13i at 43° from a, −9.7 + 13i at 43° from c and −5.1 + 12i along b. Depending on the polarisation, the reflectance runs from 56 to 67%, a contrast of 11 points.", "Between 0.5 and 5 eV, a small sphere of it in water absorbs with its most prominent peak at 4.04 eV, where its cross-section for each volume is 85 μm² per μm³ and ε is −2.2 + 3.3i for the polarisation that absorbs most. The sphere's plasmon needs ε₁ near −3.5 and a small ε₂.", "From 2.64 eV to 3.72 eV, ε₁ is negative for one polarisation and positive for another, and that is the widest of several such stretches. But to count as hyperbolic it has to be larger in size than ε₂ in both, and no such range is 0.05 eV wide. Within that stretch it comes nearest at 3.36 eV, where ε is −3.7 + 6.2i nearly perpendicular to the bc plane and 2.8 + 8.0i along b."]}, "run_times": {"this_property": ["r²SCAN single point with independent-particle optics (8 atoms, 240 k-points, 120-point k-mesh for the optics, 171 bands, k·p interpolation between the k-points): 2.9 min on 4 vCPUs (AMD EPYC)."]}}